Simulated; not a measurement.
{"formula": "ThCo2As2", "space_group": "P4/nmm", "property": "relaxed structure and formation energy", "method": {"name": "r²SCAN", "program": "our DFT code", "known_error": "On magnetic metals in our tests, it missed measured formation enthalpies by 0.08 eV per atom and volumes by 2% on average. Its competing phases and elements may have used one too. Put on one zero, their energies agreed within 0.13 meV per atom in nine of ten, but about one magnetic run in fifty ended in another state."}, "notes": ["A learned potential took the relaxation's first steps, and DFT finished it. No distortion of lower symmetry was looked for, except any that an order of spins or orbitals brings, so the crystal may be unstable against one.", "The values with spin–orbit coupling rest on a further run, with no atom moved and the spins started along c. All the others leave it out. In our tests on ThN and ThTe, the coupling raised the formation energy by 0.01 eV per atom in our DFT code, but by 0.06 and 0.03 in VASP.", "The hull is built from a list of measured and predicted phases of these elements, in the same method. Most of those were relaxed by a learned potential and then loosely by DFT, which in a few left the potential's cell as it was.", "In our tests the cohesive energies of 22 transition metals missed by 0.4 eV per atom on average, and a compound carries its elements' errors in proportion.", "In our tests the cohesive energies of Th to Cm missed by up to 1 eV per atom.", "The states at the Fermi level are averaged over about 0.1 eV.", "A label such as Co1 counts that element's sites, in the structure's order.", "r²SCAN puts the magnetic metals Cr, Fe and Co too low in energy beside many of their compounds, so one that has been made can seem unstable, most of all where that element is among its competing phases. In our tests, the formation energies of CoSb, Co₂P, Zr₂Co, HfCo₂, FeGe, FeSi and Cr₃Si lay about 0.1 to 0.2 eV per atom above measured ones, but those of Pt's alloys with Cr or Fe (CrPt₃, FePt, FePt₃ and Fe₃Pt) lay about as far below.", "Thorium has no stable isotope, so this crystal is radioactive.", "r²SCAN can give a metal moments that are too large, or that the real one lacks, and can choose the wrong order."], "caution": "Some of these results are doubtful; see the notes after them.", "structure": {"origin_choice": 2, "cell": {"a": 4.19, "c": 9.242}, "sites": [["Th", "2c", 0.25, 0.25, 0.2444], ["Co", "2a", 0.75, 0.25, 0], ["Co", "2c", 0.25, 0.25, 0.6113], ["As", "2b", 0.75, 0.25, 0.5], ["As", "2c", 0.25, 0.25, 0.8683]], "relaxed_in": "r²SCAN", "before_relaxation": {"source": "a calculated one from the Materials Project", "space_group": "P4/nmm", "origin_choice": 2, "cell": {"a": 4.19, "c": 9.243}, "sites": [["Th", "2c", 0.25, 0.25, 0.2445], ["Co", "2a", 0.75, 0.25, 0], ["Co", "2c", 0.25, 0.25, 0.6116], ["As", "2b", 0.75, 0.25, 0.5], ["As", "2c", 0.25, 0.25, 0.8683]]}}, "values": {"formation_energy_eV_per_atom": -0.772, "energy_above_hull_meV_per_atom": 9, "cohesive_energy_eV_per_atom": 5.0, "band_gap_eV": 0.0, "states_at_fermi_level_per_eV_per_atom": 0.32, "unenhanced_sommerfeld_coefficient_mJ_per_K2_per_mol_of_atoms": 0.75, "density_g_per_cm3": 10.23, "volume_Å3_per_atom": 16.23, "magnetic_order": "antiferromagnetic", "kind_of_order_is_decided_in_this_method": false, "net_moment_μB_per_formula_unit": 0.0, "formation_energy_with_spin_orbit_eV_per_atom": -0.769, "band_gap_with_spin_orbit_eV": 0.0, "states_at_fermi_level_with_spin_orbit_per_eV_per_atom": 0.32, "dimensions_of_bonding": 3, "is_polar": false, "nearest_neighbours_Å": {"Co–As": 2.33, "Th–Co": 3.08}, "neighbours": {"Th": "9 Co (4 at 3.08, 4 at 3.25 and 1 at 3.39 Å) and 9 As (4 at 3.14, 4 at 3.16 and 1 at 3.48 Å)", "Co1": "4 As at 2.42 Å, 4 Co at 2.96 Å and 4 Th at 3.08 Å [CoAs₄ tetrahedron, angles 105 to 120°]", "Co2": "5 As (4 at 2.33 and 1 at 2.38 Å) and 5 Th (4 at 3.25 and 1 at 3.39 Å) [distorted CoAs₅ square pyramid]", "As1": "4 Co at 2.33 Å and 4 Th at 3.16 Å", "As2": "5 Co (1 at 2.38 and 4 at 2.42 Å) and 5 Th (4 at 3.14 and 1 at 3.48 Å)"}, "lowest_mixture_of_other_formulas": [{"formula": "Th3As4", "space_group": "I-43d", "share_of_atoms": 0.467, "formation_energy_eV_per_atom": -1.555, "structure_is_from": "the Materials Project"}, {"formula": "Co", "share_of_atoms": 0.333}, {"formula": "CoAs2", "space_group": "P2_1/c", "share_of_atoms": 0.2, "formation_energy_eV_per_atom": -0.277, "structure_is_from": "the Materials Project"}], "energy_above_that_mixture_meV_per_atom": 9}, "notes_on_the_results": {"notes": ["The formation energy is relative to fcc Th, ferromagnetic fcc Co (lower in r²SCAN than its usual form) and black As (not its usual form).", "Learned potentials relaxed some other structures of this formula and put them higher, and DFT didn't calculate them, so one may still be lower. The nearest is in space group I4/mmm, and is estimated to lie about 55 meV per atom higher.", "The relaxed crystal is itself among the listed phases, one from the Materials Project, and the Materials Project or the COD lists a sample in its space group.", "The magnetic order is undecided, since the lowest states are too close to rank with confidence."]}, "run_times": {"relaxation_and_ground_state": ["Our DFT code, r²SCAN single point, 6 runs (10 atoms): from 14 s (294 k-points, light settings) to 25 s (392 k-points, spin-polarised, light settings) on 4 vCPUs (AMD EPYC), summing to 2.0 min.", "Our DFT code, r²SCAN single point, 7 runs (spin-polarised): from 13 s (20 atoms, 288 k-points) to 81 s (40 atoms, 96 k-points, light settings) on 16 vCPUs (AMD EPYC), summing to 3.2 min.", "Our DFT code, r²SCAN relaxation (10 atoms, 256 k-points, spin-polarised, 6 steps): 17 s on 16 vCPUs (AMD EPYC).", "Our DFT code, r²SCAN single point (10 atoms, 294 k-points, spin-polarised, light settings): 69 s on 4 vCPUs (AMD EPYC).", "Our DFT code, r²SCAN single point, 2 runs (20 atoms, spin-polarised, light settings): 14 s (150 k-points) and 29 s (196 k-points) on 16 vCPUs (AMD EPYC).", "Our DFT code, r²SCAN single point with band energies (20 atoms, 288 k-points, bands at 100 k-points, spin-polarised): 43 s on 16 vCPUs (AMD EPYC).", "Our DFT code, r²SCAN single point with density of states (20 atoms, 98 k-points, 784-point k-mesh for the density of states, spin-polarised): 30 s on 16 vCPUs (AMD EPYC).", "Our DFT code, r²SCAN+SOC single point with density of states (20 atoms, 98 k-points, 784-point k-mesh for the density of states): 17 min on 16 vCPUs (AMD EPYC).", "Together these used 6.1 vCPU-hours."]}}